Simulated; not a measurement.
{"formula": "InGaN2", "space_group": "Pmc2_1", "property": "point defect", "of": {"defect": "Mg on In's site"}, "method": {"name": "HSE06 supercell at one k-point, with the atoms held where r²SCAN left them after a search in PBEsol, and corrected for its size", "program": "VASP 6.6.1, with our DFT code for the band gap and the permittivities, and pydefect 0.10.1 for the correction", "known_error": "Only two deep acceptors' levels were checked, which were 0.06 and 0.13 eV deeper than measured."}, "notes": ["Charges from +1 to −1 were calculated, in a supercell of 64 atoms whose images lie 10.4 Å apart. There, at one mean-value k-point, away from Γ, VASP relaxed eight defect structures with PBEsol, and then, with r²SCAN, the best at each charge that the defect held. A relaxation stops, often at its first step in the second functional, once it is predicted to gain under 4 meV more in the first or 8 meV in the second, and that gain is counted. One that runs out of steps may have up to 50 meV left. The size correction (after Kumagai and Oba) uses a static permittivity of 11.2 to 12.4 by axis.", "Only the nearest neighbours are listed, so longer bonds may be left out.", "A shallow level's depth isn't the hybrid's own, since the model takes its mass and permittivity from the study in r²SCAN."], "caution": "Some of these results are doubtful; see the notes after them.", "values": {"host_band_gap_eV": 1.59, "stable_charges": [0, -1], "transition_levels": [{"charges": "0/-1", "above_valence_band_eV": 0.05, "below_conduction_band_eV": 1.54, "kind": "shallow acceptor"}]}, "structure": {"cell": {"a": 3.344, "b": 5.855, "c": 5.452}, "sites": [["In", "2a", 0, 0.1736, 0], ["Ga", "2b", 0.5, 0.3394, 0.499], ["N", "2a", 0, 0.1838, 0.6014], ["N", "2b", 0.5, 0.3573, 0.1423]], "relaxed_in": "r²SCAN", "starting_structure": "an ordered model of a disordered alloy, made by putting other elements into a structure from the Materials Project or the Crystallography Open Database and relaxing it with the learned potential PET-OMat"}, "ground_state": {"method": "r²SCAN", "program": "our DFT code", "energy_above_hull_meV_per_atom": 33, "magnetic_order": "none"}, "notes_on_the_results": {"notes": ["VASP then ran HSE06 on two of the defect's structures and on the perfect cell, with the atoms held. Those are the states that were stable in r²SCAN or might become so, and the hybrid hasn't tested any other charge. The valence-band top is the perfect cell's highest level, moved by r²SCAN's step from its k-point to the true top, and the gap of 1.6 eV is HSE06's by our DFT code.", "As the Fermi level rises through the gap, the defect's charge goes from 0 to −1. (0/−1) is shallow: no deeper state of its hole was found, and a hydrogen-like model with a calculated band mass of 0.51 free-electron masses binds it by roughly 0.05 eV. No positive state was found to be stable in the gap.", "Counting from the valence-band top, the study from r²SCAN's energies, in the same gap, has (0/−1) shallow, about 0.05 eV from the valence-band top by a hydrogen-like model.", "At a charge of −1, it has 4 N at 2.06 to 2.11 Å, where In had 4 N at 2.13 to 2.17 Å.", "In HSE06 some of the charge is in a band at a charge of 0, so that state is left out.", "These further numbers aren't settled. A state at a charge of 0 isn't counted, since some of the charge is in a band. If it is counted, then by HSE06's own states, at 0 and −1, (0/−1) lies 0.24 eV above the valence-band top. The energy of so spread a hole depends on the cell. At its one k-point, the perfect crystal's highest filled level lies 0.10 eV below the valence-band top, and the hole gains up to 0.15 eV by exchange with itself.", "The remaining notes are on the crystal's structure and ground state.", "At its size, the gap in r²SCAN is typically 20 to 40% too narrow, by our tests, and can be under half the real one."]}, "run_times": {"this_property": ["Our DFT code, r²SCAN single point (8 atoms, 90 k-points): 5 s on 4 vCPUs (AMD EPYC).", "Our DFT code, HSE06 single point (8 atoms, 160 k-points): 19 s on 16 vCPUs (AMD EPYC).", "Our DFT code, r²SCAN single point with band energies (8 atoms, 250 k-points, bands at 4 k-points): 8 s on 4 vCPUs (AMD EPYC).", "Our DFT code, r²SCAN DFPT Γ-point phonons, permittivity and Born charges with their ground state (8 atoms, 224 k-points, further k-points of its own for the field's response): 33 s on 16 vCPUs (AMD EPYC).", "pydefect, finite-size charge corrections, 12 runs: 2 to 3 s each on 4 vCPUs, summing to 33 s.", "Its runs, timed or not, include those on the perfect crystal, and the semilocal search for the defect's structures."]}}